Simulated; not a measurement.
{"formula": "K2Te2", "space_group": "P-62m", "property": "spin–orbit splittings at the band edges", "method": {"name": "r²SCAN with spin–orbit coupling", "program": "dft", "known_error": "In our tests on 11 semiconductors with no atom heavier than tellurium, r²SCAN's split-off energies were typically 5% under the measured ones (in Carrier and Wei, arXiv:cond-mat/0403409), while its gaps are usually too narrow, and its spin splittings have had only one test against measurement (Sakano et al., arXiv:1205.3005)."}, "notes": ["The bands, and so the gap, were made self-consistent with spin–orbit coupling, with no atom moved.", "The remaining notes are on the crystal's structure and ground state.", "A real form can lie above another if it is made at high pressure or temperature. DFT can also misrank two forms, as r²SCAN puts rutile above anatase, and hcp Co above bcc.", "With spin–orbit coupling a gap in r²SCAN+rVV10 is usually too narrow, so it needn't be nearer the real one than the gap without."], "caution": "The crystal's structure or ground state is in some doubt; see the notes after the results.", "structure": {"cell": {"a": 9.464, "c": 6.473}, "sites": [["K", "3f", 0.3198, 0, 0], ["K", "3g", 0.6536, 0, 0.5], ["Te", "2e", 0, 0, 0.284], ["Te", "4h", "1/3", "2/3", 0.2172]], "relaxed_in": "r²SCAN+rVV10", "starting_structure": "a calculated one from the Materials Project"}, "values": {"r²SCAN_gap_without_the_coupling_eV": 0.51, "r²SCAN_gap_with_the_coupling_eV": 0.28, "valence_top_at": "Γ", "conduction_bottom_at": "A", "valence_spin_splitting_meV": 0, "valence_spin_splitting_coefficient_α_eV_Å": "under 0.05", "conduction_spin_splitting_meV": 0, "conduction_spin_splitting_coefficient_α_eV_Å": "under 0.05"}, "ground_state": {"method": "r²SCAN+rVV10", "program": "dft", "energy_above_hull_meV_per_atom": 22, "magnetic_order": "none"}, "notes_on_the_results": {"notes": ["Without the coupling, the conduction edge at A has three levels within 177 meV. With it, the second pair of levels there lies 119 meV higher than the first, and the third 170 meV higher. The closest fit to one threefold level has a split-off energy of under 1 meV. That doesn't count as a value, since the fit misses one of the levels by 4.5 meV.", "Without the coupling, the valence edge isn't a threefold level that lies clear of the other bands, so it gets no split-off energy.", "Spins at the valence edge: the band's two branches lie within 1 meV of each other. Near Γ they have no splitting that is linear in k, or one with a coefficient under 0.05 eV Å.", "Spins at the conduction edge: the band's two branches lie within 1 meV of each other. Near A they have no splitting that is linear in k, or one with a coefficient under 0.05 eV Å.", "The remaining notes are on the crystal's structure and ground state.", "The crystal lies 22 meV per atom above another structure of this formula, one built by analogy with a form of RbTe, in space group Pbam.", "In r²SCAN+rVV10, a gap as narrow as this crystal's is often half the real one, or less."]}, "run_times": {"this_property": ["r²SCAN single point, 2 runs (12 atoms): 13 s (36 k-points) and 20 s (96 k-points) on 4 vCPUs (AMD EPYC).", "r²SCAN single point with band energies (12 atoms, 80 k-points, bands at 47 k-points): 16 s on 16 vCPUs (AMD EPYC).", "r²SCAN single point with band energies (12 atoms, 80 k-points, bands at 12 k-points): 29 s on 4 vCPUs (AMD EPYC).", "r²SCAN+SOC single point with band energies (12 atoms, 45 k-points, with a search for the band edges over many further k-points): 54 s on 16 vCPUs (AMD EPYC).", "Together these used 23 vCPU-minutes."]}}